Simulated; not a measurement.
{"series": "Guests put into the same voids of amorphous TiSi, in which only the guest changes", "guest": "Zr", "host": "amorphous TiSi", "what": "One extra Zr atom, put in turn into each cell's roomiest void and the roomiest that lies 4.5 Å or more from that, and the lowest way that was found out of the place in which it comes to rest. That can be the site of a host atom, which it has pushed away. These are single hops, often uphill or with neighbours moving too, and not a path across the film.", "method": "Plane-wave PAW DFT in our DFT code, in neutral cells at the host's own lattice, with a Gaussian smearing of 0.1 eV and no vibrational terms. r²SCAN relaxed the atoms to about 0.025 eV/Å, and ran climbing-image elastic bands to 0.06, at the one k-point (¼, ¼, ¼) and without the program's default test that a top has only one unstable direction. Its energies are single points with a search for lower electronic states, on a shifted 2×2×2 mesh, with a smooth cutoff centred on 510 eV, and are extrapolated to no smearing. PBEsol and RPBE have the same structures, scaled to the host's volume in that functional, with no relaxation or search of their own, so a very low barrier can come out negative. They start from r²SCAN's state, or for a foreign guest from V to Ni afresh, with a moment on it.", "search": "The learned potential PET-MAD-S 1.6 let the guest fall, up to six times, to any lower state that it found within 2 Å or behind a barrier under 0.3 eV. It then pulled it in up to 16 directions until it rested in a well 2 Å or more away, and relaxed up to six of those paths. r²SCAN ran up to four of the lowest. From r²SCAN's start, another learned potential then made bands to up to 32 points around the guest, and r²SCAN ran up to three of the lowest. Where r²SCAN met a lower start, both searches proposed again from there, for up to six rounds in all. r²SCAN's lowest band from the last start that moves the guest 1.8 Å or more is given, with any that ends in a well preferred. In 2 of the voids a like guest's result pointed to a much lower path or site, so its path, or its whole structure with this guest in its place, was tried too, with more rounds from any lower start. ", "definitions": "The solution energy is the cell's with the guest, less the host's and that of an atom of the guest's element. Where the host relaxed to a lower state once the guest was taken out, that state is the reference (host_settled_by_eV). The barrier is the path's top over its start, and the top over the element is the sum of those two. Any settling of the glass along the path counts in its top and end. An element's reference is its crystal, relaxed in each functional: hexagonal close-packed Zr. A rate is (kT/h) exp(−barrier/kT), with that prefactor assumed, for a guest that is already at the start. It ignores the hop back, and so is no rate of diffusion. Neighbours lie within 0.45 Å of the sum of the two covalent radii. Charges and volumes are Bader's, and are null where the program warned of unstable basins at or beside the guest, and for Be, whose charges proved erratic. Moments are Hirshfeld's, and in a host that is otherwise no magnet a small one on the cell alone may be an artefact. atoms_near lists those within 3.6 Å of the guest, by their x, y and z from it in Å. band is at the one k-point, and gives each image's distance of the guest from its start in Å, and its energy in eV. Of the other bands, an unfinished one was usually stopped as too high, so its top is no saddle, and one to no well ends under 0.05 eV below its top. band's_warnings are the program's own codes. estimated_change_at_a_relaxed_volume_eV comes from the pressures and the bulk modulus, and isn't included in any value.", "lab_check": "This missed its check. It rests on three loose measurements of Cu's activation energy, with a mark of 25% on average. The last probably includes the energy of solution, and our mean top over the element is 58% under it. We found no value that we could use for amorphous Ta–N, Ta–Si–N, Ti–Si–N, W–N or a carbide. In 32 scored cases in metallic glasses the same barrier was on average 53% off, and too low in all. So these single hops' barriers and rates shouldn't be taken for those of long-range diffusion. No solution energy was checked.", "known_errors": "Sites differ, so in nitrides and carbides a case's mean solution energy has a standard error of about 0.24 eV (34% of its typical size), and its mean barrier one of 0.23 eV (18%). In other hosts those are 0.16 eV (26%) and 0.18 eV (16%). A missed path leaves a barrier too high, and a missed site leaves a solution energy too high and usually its barrier too low. A settling of the glass that no run exposed counts as binding, and leaves a solution energy too low. The later rounds of the search lowered the first round's top by over 0.1 eV in 161 of 791 voids. In 5% of hops the motion across the top is chiefly the host's, so the barrier of the guest's own step may differ. In 15 cases, a search twice as hard from another seed moved 90 solution energies by a mean of 0.24 eV (31% of their mean size): 22 down and 14 up by over 0.1 eV, and at worst by 2.0. It moved 88 barriers by a mean of 0.29 eV (22% of their mean size): 22 down and 24 up by over 0.1 eV, and at worst by 2.5. It moved those 15 cases' mean barriers by a mean of 0.16 eV (12% of their mean size). Going from the one k-point to the mesh moved 1309 barriers of voids and vacancies by a mean of 0.05 eV (5% of their mean size), and a 3×3×3 mesh then moved 16 voids' barriers by a mean of 0.02 eV (1% of their mean size). VASP's r²SCAN, on the same structures, differed from 23 barriers by a mean of 0.005 eV (0.5% of their mean size). The test of a top's order left 13 voids' barriers unchanged, 12 of them in metallic glasses. Three more, in trial cells of nitrides, gave no comparison, as the repeat found a lower start. No larger cell was tried.", "the_host": {"cells": "3 periodic cells with no surface, chosen from four or five for a low energy and no strong Bragg peak, though so small a cell can be partly ordered or demixed. Learned potentials quenched them from the melt (NEP89, under 1 GPa, at about 2, 10 and 30 K/ps). The learned PET-MAD-S 1.6 annealed each briefly and kept whichever of 450 or more local disturbances, swaps of unlike atoms among them, lowered it, and r²SCAN relaxed it to about zero stress. Such a glass can still settle further, and a deposited film can be more porous, less pure or crystalline.", "atoms_in_a_cell": {"Si": 54, "Ti": 54}, "in_r²SCAN_without_spin": {"density_g_cm3": 4.21, "one_cell's_rough_bulk_modulus_GPa": 140, "states_at_the_Fermi_level_per_eV_and_atom": 0.58, "mean_Bader_charges_e": {"Si": -1.16, "Ti": 1.16}}}, "over_the_voids": {"solution_energy_eV": {"count": 6, "mean": {"r²SCAN": -0.54, "PBEsol": -0.42, "RPBE": -0.49}, "r²SCAN's_range": [-1.15, -0.05], "r²SCAN's_standard_error": 0.16, "methods'_agreement_beyond_0.05_eV": {"on_each_member's_sign": {"agree": 5, "disagree": 0, "too_close_to_tell": 1}, "on_each_pair's_order": {"agree": 13, "disagree": 0, "too_close_to_tell": 2}}}, "barrier_eV": {"count": 6, "mean": {"r²SCAN": 2.44, "PBEsol": 2.37, "RPBE": 2.24}, "r²SCAN's_range": [1.36, 3.88], "r²SCAN's_standard_error": 0.47, "methods'_agreement_beyond_0.05_eV": {"on_each_member's_sign": {"agree": 6, "disagree": 0}, "on_each_pair's_order": {"agree": 13, "disagree": 0, "too_close_to_tell": 2}}}, "top_over_the_element_eV": {"count": 6, "mean": {"r²SCAN": 1.89, "PBEsol": 1.96, "RPBE": 1.75}, "r²SCAN's_range": [3.44], "r²SCAN's_standard_error": 0.41, "methods'_agreement_beyond_0.05_eV": {"on_each_member's_sign": {"agree": 6, "disagree": 0}, "on_each_pair's_order": {"agree": 15, "disagree": 0}}}}, "voids": [{"cell": 1, "solution_energy_eV": {"r²SCAN": -1.15, "PBEsol": -0.74, "RPBE": -1.0}, "barrier_eV": {"r²SCAN": 3.88, "PBEsol": 3.78, "RPBE": 3.59}, "top_over_the_element_eV": {"r²SCAN": 2.73, "PBEsol": 3.03, "RPBE": 2.59}, "end_over_start_eV": {"r²SCAN": 3.64, "PBEsol": 3.55, "RPBE": 3.4}, "log10_of_the_hop's_rate_per_s": {"100 °C": {"r²SCAN": -39.5, "PBEsol": -38.1, "RPBE": -35.6, "spread": 3.9}, "400 °C": {"r²SCAN": -15.9, "PBEsol": -15.1, "RPBE": -13.7, "spread": 2.2}}, "in_r²SCAN": {"start's_distance_from_the_void_Å": 2.0, "at_the_start": {"neighbours": {"Si": {"count": 7, "shortest_Å": 2.68, "mean_Å": 2.82}, "Ti": {"count": 7, "shortest_Å": 2.98, "mean_Å": 3.28}}, "charge_e": 1.2, "volume_Å³": 15.9, "moment_μB": 0.0, "atoms_near": "Si -0.17 -0.23 2.67; Si 1.33 2.38 -0.18; Si -1.08 -2.52 0.37; Si 2.62 0.22 -0.96; Si -1.41 -1.51 -1.95; Si -1.12 0.81 -2.58; Ti 0.88 -2.55 -1.28; Si 2.49 -1.55 0.62; Ti -2.28 1.28 1.53; Ti -1.08 2.73 -1.03; Ti 0.73 2.20 2.40; Ti 1.36 1.55 -2.63; Ti -3.34 0.28 -1.19"}, "host_atoms_displaced_over_1_Å_at_the_start": {"Si": 5, "Ti": 4}, "rise_in_the_cell's_pressure_on_insertion_GPa": 2.96, "estimated_change_at_a_relaxed_volume_eV": {"solution_energy": -0.31, "barrier": -0.25}, "at_the_top": {"neighbours": {"Si": {"count": 7, "shortest_Å": 2.49, "mean_Å": 2.84}, "Ti": {"count": 7, "shortest_Å": 2.72, "mean_Å": 3.28}}, "charge_e": null, "moment_μB": 0.0, "atoms_near": "Si -2.32 -0.80 0.43; Si 1.96 0.72 -1.38; Si -1.41 2.10 -0.89; Ti 0.74 -0.65 2.54; Si 2.28 1.50 0.97; Si -1.78 0.37 2.40; Si -0.67 -2.95 0.01; Ti -0.15 0.90 -2.92; Si 1.56 -2.79 0.55; Ti 1.01 3.03 -0.73; Ti 3.16 -0.88 0.28; Ti 1.82 -1.65 -2.28; Ti -1.85 -2.08 -2.13"}, "moving_most_across_the_top": "the guest", "at_the_end": {"neighbours": {"Si": {"count": 7, "shortest_Å": 2.51, "mean_Å": 2.84}, "Ti": {"count": 8, "shortest_Å": 2.59, "mean_Å": 3.34}}, "charge_e": null, "moment_μB": 0.0}, "jump_Å": 2.66, "neighbours_left_behind": 8, "other_atoms_that_moved_over_1_Å": ["Ti 2.2", "Si 1.7", "Si 1.4", "Si 1.1", "Si 1.0"], "band": [[0.0, 0.0], [0.3, 0.53], [0.4, 0.21], [0.6, 2.0], [1.2, 3.64], [2.4, 3.88], [2.7, 3.64]], "other_bands'_tops_eV": ["4.46", "2.50 (to no well)", "6.10 (unfinished)"], "moved_with_spin": false, "rise_in_the_cell's_pressure_from_start_to_top_GPa": 1.02}}, {"cell": 1, "solution_energy_eV": {"r²SCAN": -0.28, "PBEsol": -0.26, "RPBE": -0.28}, "barrier_eV": {"r²SCAN": 1.65, "PBEsol": 1.65, "RPBE": 1.57}, "top_over_the_element_eV": {"r²SCAN": 1.37, "PBEsol": 1.38, "RPBE": 1.28}, "end_over_start_eV": {"r²SCAN": 1.56, "PBEsol": 1.49, "RPBE": 1.4}, "log10_of_the_hop's_rate_per_s": {"100 °C": {"r²SCAN": -9.4, "PBEsol": -9.3, "RPBE": -8.3, "spread": 1.1}, "400 °C": {"r²SCAN": 0.8, "PBEsol": 0.8, "RPBE": 1.4, "spread": 0.6}}, "in_r²SCAN": {"start's_distance_from_the_void_Å": 0.4, "at_the_start": {"neighbours": {"Si": {"count": 6, "shortest_Å": 2.63, "mean_Å": 2.76}, "Ti": {"count": 9, "shortest_Å": 2.74, "mean_Å": 3.27}}, "charge_e": 1.04, "volume_Å³": 15.5, "moment_μB": 0.0}, "host_atoms_displaced_over_1_Å_at_the_start": {"Si": 3, "Ti": 1}, "rise_in_the_cell's_pressure_on_insertion_GPa": 2.05, "estimated_change_at_a_relaxed_volume_eV": {"solution_energy": -0.15, "barrier": -0.06}, "at_the_top": {"neighbours": {"Si": {"count": 7, "shortest_Å": 2.63, "mean_Å": 2.93}, "Ti": {"count": 7, "shortest_Å": 2.69, "mean_Å": 3.04}}, "charge_e": 1.07, "volume_Å³": 15.5, "moment_μB": 0.0}, "moving_most_across_the_top": "the guest", "at_the_end": {"neighbours": {"Si": {"count": 6, "shortest_Å": 2.62, "mean_Å": 2.74}, "Ti": {"count": 7, "shortest_Å": 2.64, "mean_Å": 2.98}}, "charge_e": 0.93, "volume_Å³": 14.8, "moment_μB": 0.0}, "jump_Å": 1.9, "neighbours_left_behind": 6, "other_atoms_that_moved_over_1_Å": ["Si 1.5", "Si 1.1", "Ti 1.0"], "band": [[0.0, 0.0], [0.1, 0.19], [0.2, 0.57], [0.5, 1.2], [1.0, 1.62], [1.4, 1.7], [1.7, 1.61], [1.8, 1.61], [1.9, 1.65], [1.9, 1.63], [1.9, 1.63]], "band's_warnings": ["neb_end_point"], "other_bands'_tops_eV": ["2.35 (unfinished)", "2.41 (unfinished)", "2.85 (unfinished)", "3.81 (unfinished)"], "moved_with_spin": false, "rise_in_the_cell's_pressure_from_start_to_top_GPa": 0.36}}, {"cell": 2, "solution_energy_eV": {"r²SCAN": -0.56, "PBEsol": -0.41, "RPBE": -0.41}, "end_over_start_eV": {"PBEsol": 1.75, "RPBE": 1.58}, "log10_of_the_hop's_rate_per_s": {"100 °C": {"r²SCAN": -18.1, "PBEsol": -17.8, "RPBE": -16.0, "spread": 2.1}, "400 °C": {"r²SCAN": -4.0, "PBEsol": -3.9, "RPBE": -2.9, "spread": 1.1}}, "in_r²SCAN": {"start's_distance_from_the_void_Å": 1.0, "at_the_start": {"neighbours": {"Si": {"count": 7, "shortest_Å": 2.6, "mean_Å": 2.73}, "Ti": {"count": 9, "shortest_Å": 2.68, "mean_Å": 3.31}}, "charge_e": 1.16, "volume_Å³": 14.3, "moment_μB": 0.1, "cell's_moment_μB": 0.8}, "host_atoms_displaced_over_1_Å_at_the_start": {"Si": 1}, "rise_in_the_cell's_pressure_on_insertion_GPa": 2.07, "estimated_change_at_a_relaxed_volume_eV": {"solution_energy": -0.15, "barrier": -0.1}, "at_the_top": {"neighbours": {"Si": {"count": 5, "shortest_Å": 2.54, "mean_Å": 2.71}, "Ti": {"count": 8, "shortest_Å": 2.63, "mean_Å": 3.08}}, "charge_e": 0.97, "volume_Å³": 14.8, "moment_μB": 0.0, "atoms_near": "Si 1.12 -0.84 -2.12; Ti -2.17 -0.35 1.45; Si 1.34 2.28 -0.15; Si -2.43 0.29 -1.07; Si -1.03 -2.48 0.37; Ti 0.96 1.27 2.23; Ti 2.78 0.24 -0.37; Ti 1.40 -2.48 -0.15; Si 2.11 -0.95 1.90; Ti -1.34 2.79 -0.06; Ti -0.08 -1.91 2.84; Ti -1.32 -2.08 -2.38; Si -0.72 0.25 -3.37; Si -1.69 2.03 2.39"}, "moving_most_across_the_top": "Si, 2.7 Å from the guest", "at_the_end": {"neighbours": {"Si": {"count": 5, "shortest_Å": 2.59, "mean_Å": 2.7}, "Ti": {"count": 7, "shortest_Å": 2.64, "mean_Å": 2.96}}, "charge_e": 0.93, "volume_Å³": 14.5, "moment_μB": 0.0}, "jump_Å": 2.1, "neighbours_left_behind": 8, "other_atoms_that_moved_over_1_Å": ["Si 3.1"], "band": [[0.0, 0.0], [0.3, 0.46], [0.5, 0.69], [0.5, 0.6], [0.3, 1.49], [0.4, 1.01], [0.3, 0.31], [0.8, 1.01], [1.9, 2.34], [2.0, 2.11], [2.1, 1.72]], "other_bands'_tops_eV": ["2.83", "2.91", "2.92", "2.94", "3.29 (unfinished)", "4.37 (unfinished)"], "moved_with_spin": false, "rise_in_the_cell's_pressure_from_start_to_top_GPa": 0.57}}, {"cell": 2, "took_the_site_of_a_host_atom": "Ti", "solution_energy_eV": {"r²SCAN": -0.05, "PBEsol": 0.0, "RPBE": 0.01}, "barrier_eV": {"r²SCAN": 1.36, "PBEsol": 1.24, "RPBE": 1.17}, "top_over_the_element_eV": {"r²SCAN": 1.3, "PBEsol": 1.24, "RPBE": 1.19}, "end_over_start_eV": {"r²SCAN": 0.48, "PBEsol": 0.55, "RPBE": 0.47}, "log10_of_the_hop's_rate_per_s": {"100 °C": {"r²SCAN": -5.4, "PBEsol": -3.8, "RPBE": -3.0, "spread": 2.4}, "400 °C": {"r²SCAN": 3.0, "PBEsol": 3.9, "RPBE": 4.4, "spread": 1.4}}, "in_r²SCAN": {"start's_distance_from_the_void_Å": 2.1, "at_the_start": {"neighbours": {"Si": {"count": 7, "shortest_Å": 2.7, "mean_Å": 2.85}, "Ti": {"count": 8, "shortest_Å": 2.76, "mean_Å": 3.22}}, "charge_e": 1.05, "volume_Å³": 15.7, "moment_μB": 0.0}, "host_atoms_displaced_over_1_Å_at_the_start": {"Ti": 1}, "rise_in_the_cell's_pressure_on_insertion_GPa": 1.88, "estimated_change_at_a_relaxed_volume_eV": {"solution_energy": -0.13, "barrier": -0.03}, "at_the_top": {"neighbours": {"Si": {"count": 6, "shortest_Å": 2.53, "mean_Å": 2.73}, "Ti": {"count": 8, "shortest_Å": 2.8, "mean_Å": 3.18}}, "charge_e": 1.02, "volume_Å³": 15.1, "moment_μB": 0.1, "cell's_moment_μB": 1.0}, "moving_most_across_the_top": "Ti, 2.8 Å from the guest", "at_the_end": {"neighbours": {"Si": {"count": 8, "shortest_Å": 2.59, "mean_Å": 2.82}, "Ti": {"count": 8, "shortest_Å": 2.86, "mean_Å": 3.27}}, "charge_e": 1.33, "volume_Å³": 14.2, "moment_μB": 0.0}, "jump_Å": 2.66, "neighbours_left_behind": 7, "other_atoms_that_moved_over_1_Å": ["Ti 2.8", "Si 1.9"], "band": [[0.0, 0.0], [0.0, 0.11], [0.1, 0.34], [0.7, 0.87], [1.1], [1.3, 1.07], [1.5, 1.09], [1.8, 1.09], [2.2, 1.04], [2.6, 0.59], [2.7, 0.42]], "other_bands'_tops_eV": ["2.24", "1.40 (unfinished)", "1.89 (unfinished)", "2.26 (unfinished)", "2.59 (unfinished)"], "moved_with_spin": false, "rise_in_the_cell's_pressure_from_start_to_top_GPa": 0.21}}, {"cell": 3, "took_the_site_of_a_host_atom": "Si", "solution_energy_eV": {"PBEsol": -0.74}, "barrier_eV": {"r²SCAN": 1.6, "PBEsol": 1.54, "RPBE": 1.48}, "top_over_the_element_eV": {"PBEsol": 0.8, "RPBE": 0.66}, "end_over_start_eV": {"r²SCAN": 0.03, "PBEsol": -0.01, "RPBE": 0.09}, "log10_of_the_hop's_rate_per_s": {"100 °C": {"r²SCAN": -8.8, "PBEsol": -7.9, "RPBE": -7.1, "spread": 1.7}, "400 °C": {"r²SCAN": 1.1, "PBEsol": 1.6, "RPBE": 2.1, "spread": 1.0}}, "in_r²SCAN": {"start's_distance_from_the_void_Å": 1.8, "at_the_start": {"neighbours": {"Si": {"count": 5, "shortest_Å": 2.61, "mean_Å": 2.8}, "Ti": {"count": 8, "shortest_Å": 2.9, "mean_Å": 3.17}}, "charge_e": 1.0, "volume_Å³": 17.0, "moment_μB": 0.0}, "host_atoms_displaced_over_1_Å_at_the_start": {"Si": 4, "Ti": 2}, "rise_in_the_cell's_pressure_on_insertion_GPa": 2.64, "estimated_change_at_a_relaxed_volume_eV": {"solution_energy": -0.25, "barrier": -0.08}, "at_the_top": {"neighbours": {"Si": {"count": 7, "shortest_Å": 2.64, "mean_Å": 2.9}, "Ti": {"count": 8, "shortest_Å": 2.85, "mean_Å": 3.34}}, "charge_e": 1.08, "volume_Å³": 17.0, "moment_μB": 0.0}, "moving_most_across_the_top": "Si, 2.6 Å from the guest", "at_the_end": {"neighbours": {"Si": {"count": 7, "shortest_Å": 2.71, "mean_Å": 2.8}, "Ti": {"count": 9, "shortest_Å": 2.58, "mean_Å": 3.28}}, "charge_e": 0.97, "volume_Å³": 15.2, "moment_μB": 0.0}, "jump_Å": 2.6, "neighbours_left_behind": 6, "other_atoms_that_moved_over_1_Å": ["Si 4.9", "Ti 1.9", "Ti 1.0"], "band": [[0.0, 0.0], [0.2, 0.25], [0.2, 1.44], [0.3, 1.68], [0.9, 1.18], [1.4, 0.75], [1.5, 0.53], [1.8, 0.81], [2.4, 0.82], [2.5, 0.25], [2.6, 0.1]], "other_bands'_tops_eV": ["3.78 (unfinished)", "3.81 (unfinished)", "3.87 (unfinished)"], "moved_with_spin": false, "rise_in_the_cell's_pressure_from_start_to_top_GPa": 0.38}}, {"cell": 3, "took_the_site_of_a_host_atom": "Ti", "solution_energy_eV": {"r²SCAN": -0.41, "PBEsol": -0.34, "RPBE": -0.4}, "barrier_eV": {"r²SCAN": 3.85, "PBEsol": 3.76, "RPBE": 3.49}, "top_over_the_element_eV": {"r²SCAN": 3.44, "PBEsol": 3.42, "RPBE": 3.09}, "end_over_start_eV": {"r²SCAN": 1.83, "PBEsol": 1.62, "RPBE": 1.68}, "log10_of_the_hop's_rate_per_s": {"100 °C": {"r²SCAN": -39.1, "PBEsol": -37.9, "RPBE": -34.3, "spread": 4.8}, "400 °C": {"r²SCAN": -15.7, "PBEsol": -15.0, "RPBE": -13.0, "spread": 2.7}}, "in_r²SCAN": {"start's_distance_from_the_void_Å": 2.0, "at_the_start": {"neighbours": {"Si": {"count": 8, "shortest_Å": 2.62, "mean_Å": 2.84}, "Ti": {"count": 9, "shortest_Å": 3.14, "mean_Å": 3.41}}, "charge_e": 1.41, "volume_Å³": 14.6, "moment_μB": 0.0, "cell's_moment_μB": 0.8, "atoms_near": "Si 1.92 1.78 0.14; Si -2.15 -1.44 -0.77; Si -2.41 0.80 1.07; Si -0.44 -2.80 0.38; Si 2.56 -0.44 1.29; Si -0.84 0.35 2.76; Si 1.65 -0.98 -2.23; Si -1.52 2.24 -1.38; Ti 0.98 1.96 -2.25; Ti 0.65 -1.75 2.56; Ti 2.05 -2.52 -0.09; Ti -2.08 -1.70 1.98; Ti 1.37 1.38 2.71; Ti -0.41 -2.54 -2.19; Ti -2.20 0.12 -2.80"}, "host_atoms_displaced_over_1_Å_at_the_start": {"Si": 2, "Ti": 2}, "rise_in_the_cell's_pressure_on_insertion_GPa": 2.69, "estimated_change_at_a_relaxed_volume_eV": {"solution_energy": -0.26, "barrier": -0.32}, "at_the_top": {"neighbours": {"Si": {"count": 6, "shortest_Å": 2.51, "mean_Å": 2.73}, "Ti": {"count": 7, "shortest_Å": 2.72, "mean_Å": 3.18}}, "charge_e": 1.06, "volume_Å³": 15.6, "moment_μB": 0.1, "cell's_moment_μB": 1.0, "atoms_near": "Si 1.10 -1.46 -1.73; Si -0.90 -1.53 1.93; Si -0.42 2.26 1.39; Ti -2.40 0.56 1.14; Si 0.59 1.88 -1.88; Ti 2.05 1.95 0.48; Si -1.77 1.99 -1.08; Ti 0.76 -2.83 0.48; Si 2.71 -1.14 0.51; Ti -1.23 0.25 -2.74; Ti 2.87 0.37 -1.64"}, "moving_most_across_the_top": "the guest", "at_the_end": {"neighbours": {"Si": {"count": 6, "shortest_Å": 2.68, "mean_Å": 2.78}, "Ti": {"count": 9, "shortest_Å": 2.86, "mean_Å": 3.24}}, "charge_e": 1.19, "volume_Å³": 15.0, "moment_μB": 0.0, "cell's_moment_μB": 0.6}, "jump_Å": 3.45, "neighbours_left_behind": 11, "other_atoms_that_moved_over_1_Å": ["Ti 2.0", "Ti 1.8", "Ti 1.5", "Si 1.1"], "band": [[0.0, 0.0], [0.1, 0.47], [0.2, 0.58], [1.2, 2.36], [2.1, 3.53], [2.9, 3.85], [3.3, 3.49], [3.5, 2.97], [3.5, 2.46], [3.5, 2.11], [3.5, 1.78]], "other_bands'_tops_eV": ["4.02 (unfinished)", "4.26 (unfinished)", "4.71 (unfinished)"], "moved_with_spin": false, "rise_in_the_cell's_pressure_from_start_to_top_GPa": 1.34}}], "run_times": ["a search for paths on the learned potential PET-MAD-S 1.6 (109 atoms): 3,494 s on 16 vCPUs (Intel Xeon).", "r²SCAN relaxations and elastic bands in our DFT code, for a guest in a void, 18 runs (109 atoms): 22 to 97 s each on one H100.", "searches for saddles and their ends with a learned potential, and not DFT, 8 runs (109 atoms): 59 to 116 s each on one shared H100.", "searches for lower electronic states, and single points in r²SCAN, PBEsol and RPBE, in our DFT code, 7 runs (108 to 109 atoms): 35 to 172 s each on one H100.", "a search for paths on the learned potential PET-MAD-S 1.6, 2 runs (109 atoms): 1,757 to 1,854 s each on 4 vCPUs (Intel Xeon).", "r²SCAN relaxation of an element's crystal in our DFT code (2 atoms): 12 s on 8 vCPUs (AMD EPYC).", "PBEsol relaxation of an element's crystal in our DFT code (2 atoms): 8 s on 8 vCPUs (AMD EPYC).", "RPBE relaxation of an element's crystal in our DFT code (2 atoms): 9 s on 8 vCPUs (AMD EPYC).", "searches for lower electronic states, and single points in r²SCAN, PBEsol and RPBE, in our DFT code, 2 runs (108 atoms): 31 to 33 s each on one H200."]}